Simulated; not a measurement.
{"series": "Responses to fields and strains: AlN with 8 Zn on cation sites and 8 X on cation sites, in a cell of 48 formula units, stress-free", "what_changes": "the element X", "about": "These values are gathered from the members' own records, and the series may have further members that aren't given here. A pair of members is compared in the methods that have both. The methods disagree on it if two put it in opposite orders, each by more than any stated margin, and it's otherwise too close to tell if one is within that margin. Signs are counted likewise. A percentage is null where the mean size is within the margin. Agreement between methods doesn't show that they're right.", "quantities": [{"quantity": "the wurtzite phase's static permittivity along c", "methods_and_checks": ["DFT, for one domain at 0 K, from structures that the learned potential PET-MAD proposed. Each functional has its own relaxations. Against measurements, the static permittivity of stress-free cells in r²SCAN+rVV10 had errors of −35 to +15% (9 values) in AlN and its alloys."], "members": [{"member": "Ti", "r²SCAN+rVV10": 12.3, "r²SCAN": 12.35, "PBEsol": 13.28, "LDA": 12.98, "HSE06": 12.12}, {"member": "Zr", "r²SCAN+rVV10": 13.79, "r²SCAN": 13.9, "PBEsol": 14.91, "LDA": 14.53, "HSE06": 13.75}, {"member": "Hf", "r²SCAN+rVV10": 12.92, "r²SCAN": 12.98, "PBEsol": 13.92, "LDA": 13.6, "HSE06": 12.92}, {"member": "Si", "r²SCAN+rVV10": 9.68, "r²SCAN": 9.73, "PBEsol": 10.36, "LDA": 10.05, "HSE06": 9.64}, {"member": "Ge", "r²SCAN+rVV10": 9.82, "r²SCAN": 9.87, "PBEsol": 10.54, "LDA": 10.2, "HSE06": 9.72}], "agreement": {"margin": 0.05, "all methods": {"on_each_member's_sign": {"agree": 5, "disagree": 0}, "on_each_pair's_order": {"agree": 10, "disagree": 0}}, "r²SCAN against r²SCAN+rVV10": {"on_each_member's_sign": {"agree": 5, "disagree": 0}, "on_each_pair's_order": {"agree": 10, "disagree": 0}, "mean_difference": 0.064, "mean_absolute_difference_as_percent_of_the_mean_size": 0.5, "mean_absolute_difference_in_changes_between_members_as_percent_of_their_mean_size": 1.1}, "PBEsol against r²SCAN+rVV10": {"on_each_member's_sign": {"agree": 5, "disagree": 0}, "on_each_pair's_order": {"agree": 10, "disagree": 0}, "mean_difference": 0.9, "mean_absolute_difference_as_percent_of_the_mean_size": 7.7, "mean_absolute_difference_in_changes_between_members_as_percent_of_their_mean_size": 10.2}, "LDA against r²SCAN+rVV10": {"on_each_member's_sign": {"agree": 5, "disagree": 0}, "on_each_pair's_order": {"agree": 10, "disagree": 0}, "mean_difference": 0.57, "mean_absolute_difference_as_percent_of_the_mean_size": 4.9, "mean_absolute_difference_in_changes_between_members_as_percent_of_their_mean_size": 9.2}, "HSE06 against r²SCAN+rVV10": {"on_each_member's_sign": {"agree": 5, "disagree": 0}, "on_each_pair's_order": {"agree": 10, "disagree": 0}, "mean_difference": -0.072, "mean_absolute_difference_as_percent_of_the_mean_size": 0.6, "mean_absolute_difference_in_changes_between_members_as_percent_of_their_mean_size": 3.7}}}, {"quantity": "the wurtzite phase's e33, in C/m²", "methods_and_checks": ["DFT, for one domain at 0 K, from structures that the learned potential PET-MAD proposed. Each functional has its own relaxations. Against measurements, the constants e of stress-free cells in r²SCAN+rVV10 had errors of −13 to +24% (14 values) in AlN and its alloys."], "members": [{"member": "Ti", "r²SCAN+rVV10": 1.61, "r²SCAN": 1.53, "PBEsol": 1.7, "LDA": 1.81, "HSE06": 1.57}, {"member": "Zr", "r²SCAN+rVV10": 2.09, "r²SCAN": 2.01, "PBEsol": 2.22, "LDA": 2.32, "HSE06": 2.1}, {"member": "Hf", "r²SCAN+rVV10": 2.11, "r²SCAN": 2.03, "PBEsol": 2.22, "LDA": 2.32, "HSE06": 2.11}, {"member": "Si", "r²SCAN+rVV10": 1.19, "r²SCAN": 1.14, "PBEsol": 1.26, "LDA": 1.33, "HSE06": 1.2}, {"member": "Ge", "r²SCAN+rVV10": 1.11, "r²SCAN": 1.06, "PBEsol": 1.16, "LDA": 1.22, "HSE06": 1.12}], "agreement": {"margin": 0.015, "all methods": {"on_each_member's_sign": {"agree": 5, "disagree": 0}, "on_each_pair's_order": {"agree": 9, "disagree": 0, "too_close_to_tell": 1}}, "r²SCAN against r²SCAN+rVV10": {"on_each_member's_sign": {"agree": 5, "disagree": 0}, "on_each_pair's_order": {"agree": 10, "disagree": 0}, "mean_difference": -0.068, "mean_absolute_difference_as_percent_of_the_mean_size": 4.2, "mean_absolute_difference_in_changes_between_members_as_percent_of_their_mean_size": 3.1}, "PBEsol against r²SCAN+rVV10": {"on_each_member's_sign": {"agree": 5, "disagree": 0}, "on_each_pair's_order": {"agree": 9, "disagree": 0, "too_close_to_tell": 1}, "mean_difference": 0.09, "mean_absolute_difference_as_percent_of_the_mean_size": 5.5, "mean_absolute_difference_in_changes_between_members_as_percent_of_their_mean_size": 6.9}, "LDA against r²SCAN+rVV10": {"on_each_member's_sign": {"agree": 5, "disagree": 0}, "on_each_pair's_order": {"agree": 9, "disagree": 0, "too_close_to_tell": 1}, "mean_difference": 0.178, "mean_absolute_difference_as_percent_of_the_mean_size": 11.0, "mean_absolute_difference_in_changes_between_members_as_percent_of_their_mean_size": 10.7}, "HSE06 against r²SCAN+rVV10": {"on_each_member's_sign": {"agree": 5, "disagree": 0}, "on_each_pair's_order": {"agree": 9, "disagree": 0, "too_close_to_tell": 1}, "mean_difference": -0.002, "mean_absolute_difference_as_percent_of_the_mean_size": 0.9, "mean_absolute_difference_in_changes_between_members_as_percent_of_their_mean_size": 3.8}}}, {"quantity": "the wurtzite phase's d33 with its plane clamped, in pm/V", "methods_and_checks": ["DFT, for one domain at 0 K, from structures that the learned potential PET-MAD proposed. Each functional has its own relaxations. Against measurements, the constants d of stress-free cells in r²SCAN+rVV10 had errors of −22 to +28% (9 values) in AlN and its alloys."], "members": [{"member": "Ti", "r²SCAN+rVV10": 5.42, "r²SCAN": 5.15, "PBEsol": 6.2, "LDA": 6.35, "HSE06": 5.3}, {"member": "Zr", "r²SCAN+rVV10": 7.85, "r²SCAN": 7.55, "PBEsol": 9.18, "LDA": 9.16, "HSE06": 8.11}, {"member": "Hf", "r²SCAN+rVV10": 7.95, "r²SCAN": 7.64, "PBEsol": 9.11, "LDA": 9.07, "HSE06": 8.14}, {"member": "Si", "r²SCAN+rVV10": 3.07, "r²SCAN": 2.95, "PBEsol": 3.48, "LDA": 3.46, "HSE06": 3.14}, {"member": "Ge", "r²SCAN+rVV10": 2.92, "r²SCAN": 2.79, "PBEsol": 3.26, "LDA": 3.25, "HSE06": 2.98}], "agreement": {"margin": 0.05, "all methods": {"on_each_member's_sign": {"agree": 5, "disagree": 0}, "on_each_pair's_order": {"agree": 9, "disagree": 1}}, "r²SCAN against r²SCAN+rVV10": {"on_each_member's_sign": {"agree": 5, "disagree": 0}, "on_each_pair's_order": {"agree": 10, "disagree": 0}, "mean_difference": -0.226, "mean_absolute_difference_as_percent_of_the_mean_size": 4.2, "mean_absolute_difference_in_changes_between_members_as_percent_of_their_mean_size": 3.7}, "PBEsol against r²SCAN+rVV10": {"on_each_member's_sign": {"agree": 5, "disagree": 0}, "on_each_pair's_order": {"agree": 9, "disagree": 1}, "mean_difference": 0.804, "mean_absolute_difference_as_percent_of_the_mean_size": 14.8, "mean_absolute_difference_in_changes_between_members_as_percent_of_their_mean_size": 18.4}, "LDA against r²SCAN+rVV10": {"on_each_member's_sign": {"agree": 5, "disagree": 0}, "on_each_pair's_order": {"agree": 9, "disagree": 1}, "mean_difference": 0.816, "mean_absolute_difference_as_percent_of_the_mean_size": 15.0, "mean_absolute_difference_in_changes_between_members_as_percent_of_their_mean_size": 18.1}, "HSE06 against r²SCAN+rVV10": {"on_each_member's_sign": {"agree": 5, "disagree": 0}, "on_each_pair's_order": {"agree": 9, "disagree": 0, "too_close_to_tell": 1}, "mean_difference": 0.092, "mean_absolute_difference_as_percent_of_the_mean_size": 2.6, "mean_absolute_difference_in_changes_between_members_as_percent_of_their_mean_size": 6.0}}}, {"quantity": "the wurtzite phase's thickness coupling kt², in %", "methods_and_checks": ["DFT, for one domain at 0 K, from structures that the learned potential PET-MAD proposed. Each functional has its own relaxations. Against measurements, the coupling of stress-free cells in r²SCAN+rVV10 had errors of −4 to +94% (7 values) in AlN and its alloys."], "members": [{"member": "Ti", "r²SCAN+rVV10": 7.4, "r²SCAN": 6.7, "PBEsol": 8.2, "LDA": 9.1, "HSE06": 7.2}, {"member": "Zr", "r²SCAN+rVV10": 11.8, "r²SCAN": 11.0, "PBEsol": 13.4, "LDA": 14.2, "HSE06": 12.3}, {"member": "Hf", "r²SCAN+rVV10": 12.8, "r²SCAN": 11.9, "PBEsol": 14.1, "LDA": 14.9, "HSE06": 13.1}, {"member": "Si", "r²SCAN+rVV10": 4.1, "r²SCAN": 3.8, "PBEsol": 4.6, "LDA": 4.9, "HSE06": 4.2}, {"member": "Ge", "r²SCAN+rVV10": 3.6, "r²SCAN": 3.3, "PBEsol": 3.9, "LDA": 4.2, "HSE06": 3.7}], "agreement": {"margin": 0.15, "all methods": {"on_each_member's_sign": {"agree": 5, "disagree": 0}, "on_each_pair's_order": {"agree": 10, "disagree": 0}}, "r²SCAN against r²SCAN+rVV10": {"on_each_member's_sign": {"agree": 5, "disagree": 0}, "on_each_pair's_order": {"agree": 10, "disagree": 0}, "mean_difference": -0.6, "mean_absolute_difference_as_percent_of_the_mean_size": 7.6, "mean_absolute_difference_in_changes_between_members_as_percent_of_their_mean_size": 6.5}, "PBEsol against r²SCAN+rVV10": {"on_each_member's_sign": {"agree": 5, "disagree": 0}, "on_each_pair's_order": {"agree": 10, "disagree": 0}, "mean_difference": 0.9, "mean_absolute_difference_as_percent_of_the_mean_size": 11.3, "mean_absolute_difference_in_changes_between_members_as_percent_of_their_mean_size": 13.0}, "LDA against r²SCAN+rVV10": {"on_each_member's_sign": {"agree": 5, "disagree": 0}, "on_each_pair's_order": {"agree": 10, "disagree": 0}, "mean_difference": 1.52, "mean_absolute_difference_as_percent_of_the_mean_size": 19.1, "mean_absolute_difference_in_changes_between_members_as_percent_of_their_mean_size": 18.8}, "HSE06 against r²SCAN+rVV10": {"on_each_member's_sign": {"agree": 5, "disagree": 0}, "on_each_pair's_order": {"agree": 10, "disagree": 0}, "mean_difference": 0.16, "mean_absolute_difference_as_percent_of_the_mean_size": 3.0, "mean_absolute_difference_in_changes_between_members_as_percent_of_their_mean_size": 6.1}}}, {"quantity": "the wurtzite phase's C33, in GPa", "methods_and_checks": ["DFT, for one domain at 0 K, from structures that the learned potential PET-MAD proposed. Each functional has its own relaxations. Against measurements, the stiffness of stress-free cells in r²SCAN+rVV10 had errors of −16 to +14% (19 values) in AlN and its alloys."], "members": [{"member": "Ti", "r²SCAN+rVV10": 297.0, "r²SCAN": 298.0, "PBEsol": 274.0, "LDA": 286.0, "HSE06": 296.0}, {"member": "Zr", "r²SCAN+rVV10": 266.0, "r²SCAN": 266.0, "PBEsol": 242.0, "LDA": 254.0, "HSE06": 259.0}, {"member": "Hf", "r²SCAN+rVV10": 266.0, "r²SCAN": 265.0, "PBEsol": 243.0, "LDA": 256.0, "HSE06": 259.0}, {"member": "Si", "r²SCAN+rVV10": 389.0, "r²SCAN": 387.0, "PBEsol": 362.0, "LDA": 383.0, "HSE06": 383.0}, {"member": "Ge", "r²SCAN+rVV10": 381.0, "r²SCAN": 378.0, "PBEsol": 355.0, "LDA": 376.0, "HSE06": 376.0}], "agreement": {"margin": 1.5, "all methods": {"on_each_member's_sign": {"agree": 5, "disagree": 0}, "on_each_pair's_order": {"agree": 9, "disagree": 0, "too_close_to_tell": 1}}, "r²SCAN against r²SCAN+rVV10": {"on_each_member's_sign": {"agree": 5, "disagree": 0}, "on_each_pair's_order": {"agree": 9, "disagree": 0, "too_close_to_tell": 1}, "mean_difference": -1.0, "mean_absolute_difference_as_percent_of_the_mean_size": 0.4, "mean_absolute_difference_in_changes_between_members_as_percent_of_their_mean_size": 2.8}, "PBEsol against r²SCAN+rVV10": {"on_each_member's_sign": {"agree": 5, "disagree": 0}, "on_each_pair's_order": {"agree": 9, "disagree": 0, "too_close_to_tell": 1}, "mean_difference": -24.6, "mean_absolute_difference_as_percent_of_the_mean_size": 7.7, "mean_absolute_difference_in_changes_between_members_as_percent_of_their_mean_size": 3.0}, "LDA against r²SCAN+rVV10": {"on_each_member's_sign": {"agree": 5, "disagree": 0}, "on_each_pair's_order": {"agree": 9, "disagree": 0, "too_close_to_tell": 1}, "mean_difference": -8.8, "mean_absolute_difference_as_percent_of_the_mean_size": 2.8, "mean_absolute_difference_in_changes_between_members_as_percent_of_their_mean_size": 5.3}, "HSE06 against r²SCAN+rVV10": {"on_each_member's_sign": {"agree": 5, "disagree": 0}, "on_each_pair's_order": {"agree": 9, "disagree": 0, "too_close_to_tell": 1}, "mean_difference": -5.2, "mean_absolute_difference_as_percent_of_the_mean_size": 1.6, "mean_absolute_difference_in_changes_between_members_as_percent_of_their_mean_size": 3.9}}}]}